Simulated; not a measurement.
{"formula": "NbBr4", "space_group": "C2/m", "property": "lattice thermal conductivity", "of": {"temperature_K": 300}, "method": {"name": "the phonons' Boltzmann equation with three-phonon, four-phonon and isotope scattering, and wave-like tunnelling between branches, on forces from r²SCAN+rVV10", "program": "The DFT code, phono3py 4.13 and FourPhonon 1.3, with our own scripts for the force constants", "known_error": "In our test of r²SCAN+rVV10 near 300 K on 14 crystals of layers or chains, and none of molecules, it was typically a factor of 1.4 from the measured value, and mostly too high."}, "notes": ["The conductivity is a mean over directions, for the perfect lattice as it is at 0 K, whether or not that survives to this temperature.", "The force constants were fitted to the forces in 142 randomly displaced supercells, with Born charges found by perturbation theory with r²SCAN.", "Across weak bonds the value is the least sure: in three layered crystals, other random supercells moved it by 11 to 24%, and the ratio of the best direction to the worst by up to 37%.", "The strongest bonds set the cubic forces' share, which says little of a loosely held atom.", "The carriers' medians are weighted by the heat that each mode carries, and that of the free path needn't be the product of the other two. These medians follow whichever modes still carry the heat, so more scattering can raise them.", "The carriers' speed along a direction is only its part that way, and the figures that name no direction are of the mean.", "Branches are counted from the lowest at each wavevector.", "The phonons' mesh has 990 wavevectors, and a listed mode's share of the heat is that of all its equivalent wavevectors together. The modes nearest Γ also stand for the longer waves that the mesh misses, so their shares, and those of the lowest frequencies, depend on the mesh. The four-phonon rates are sampled at random, so the lifetime and share of a mode that is scattered mostly that way can be far off.", "Tunnelling between branches is in the conductivity, and is left out of the shares of the heat and of the medians.", "An element's sites are numbered in the order in which the structure lists them.", "Wavevectors q are in the reciprocal axes of the conventional cell."], "caution": "The crystal's structure or ground state is in some doubt; see the notes after the results.", "values": {"conductivity_W_per_m_K": 1.9, "conductivity_by_axis_W_per_m_K": {"a": 0.69, "b": 4.3, "c": 0.69}, "principal_conductivities_W_per_m_K": [0.59, 0.72, 4.3], "isotopically_pure_conductivity_W_per_m_K": 1.9, "conductivity_in_100_nm_grains_W_per_m_K": 1.5, "conductivity_by_axis_within_one_100_nm_grain_W_per_m_K": {"a": 0.56, "b": 3.6, "c": 0.56}, "frequency_below_which_heat_is_carried_in_100_nm_grains_cm-1": {"50%": 42, "90%": 185}, "percent_of_heat_by_the_lowest_three_branches_in_100_nm_grains": 53, "lattice_thermal_diffusivity_mm2_per_s": 1.4, "isochoric_heat_capacity_MJ_per_m3_K": 1.38, "heat_carriers": {"median_free_path_nm": 13, "median_speed_km_per_s": 1.7, "median_lifetime_ps": 7.8, "percent_of_heat_capacity_that_carries_half_the_heat": 3.0}, "heat_carriers_along_the_best_direction": {"median_speed_km_per_s": 1.6, "median_lifetime_ps": 5.6, "percent_of_heat_capacity_that_carries_half_the_heat": 2.7}, "heat_carriers_along_the_worst_direction": {"median_speed_km_per_s": 0.98, "median_lifetime_ps": 12, "percent_of_heat_capacity_that_carries_half_the_heat": 0.53}, "frequency_below_which_heat_is_carried_cm-1": {"50%": 37, "90%": 141}, "percent_of_heat_by_frequency_cm-1": {"0 to 50": 61, "50 to 100": 23, "100 to 150": 6, "150 to 200": 2, "200 to 250": 2, "250 to 300": 4, "over 300": 1}, "percent_of_heat_by_branch": {"1": 16, "2": 22, "3": 22, "4": 3, "5": 5, "6": 5, "7 to 30": 27}, "modes_that_carry_the_most_heat": [{"branch": 3, "at": "q = (0, 1/11, 0)", "equivalent_wavevectors": 2, "frequency_cm-1": 17, "speed_km_per_s": 4.0, "lifetime_ps": 78, "percent_of_heat": 3.0}, {"branch": 3, "at": "q = (0, 1/11, 1/9)", "equivalent_wavevectors": 4, "frequency_cm-1": 19, "speed_km_per_s": 3.4, "lifetime_ps": 38, "percent_of_heat": 2.5}, {"branch": 3, "at": "q = (1/5, 1/11, −1/9)", "equivalent_wavevectors": 4, "frequency_cm-1": 19, "speed_km_per_s": 3.5, "lifetime_ps": 32, "percent_of_heat": 2.1}, {"branch": 3, "at": "q = (1/5, 1/11, 0)", "equivalent_wavevectors": 4, "frequency_cm-1": 21, "speed_km_per_s": 3.3, "lifetime_ps": 22, "percent_of_heat": 1.2}, {"branch": 3, "at": "q = (1/5, 1/11, −2/9)", "equivalent_wavevectors": 4, "frequency_cm-1": 22, "speed_km_per_s": 2.7, "lifetime_ps": 24, "percent_of_heat": 0.8}, {"branch": 2, "at": "q = (0, 1/11, 2/9)", "equivalent_wavevectors": 4, "frequency_cm-1": 21, "speed_km_per_s": 2.8, "lifetime_ps": 23, "percent_of_heat": 0.8}, {"branch": 3, "at": "q = (0, 0, 1/9)", "equivalent_wavevectors": 2, "frequency_cm-1": 15, "speed_km_per_s": 2.5, "lifetime_ps": 32, "percent_of_heat": 0.7}, {"branch": 3, "at": "q = (1/5, 2/11, 0)", "equivalent_wavevectors": 4, "frequency_cm-1": 36, "speed_km_per_s": 3.4, "lifetime_ps": 14, "percent_of_heat": 0.7}], "heat_capacity_weighted_anharmonic_linewidth_percent_of_frequency": 2.1, "cubic_forces_at_classical_thermal_displacements_percent_of_harmonic": 18, "four_phonon_percent_of_heat_carrying_phonons_scattering": 19, "tunnelling_percent_of_conductivity": 6}, "structure": {"cell": {"a": 12.381, "b": 7.158, "c": 8.668, "beta": 131.66}, "sites": [["Nb", "4g", 0, 0.2161, 0], ["Br", "4i", 0.2196, 0, 0.1794], ["Br", "4i", 0.3091, 0, 0.8431], ["Br", "8j", 0.0329, 0.2449, 0.3129]], "relaxed_in": "r²SCAN+rVV10", "starting_structure": "a measured one from the Crystallography Open Database"}, "ground_state": {"method": "r²SCAN+rVV10", "program": "dft", "energy_above_hull_meV_per_atom": 0, "magnetic_order": "none"}, "notes_on_the_results": {"notes": ["The direction of the lowest principal value lies 24° from the normal to b and c.", "The conductivity would be 28% higher without four-phonon scattering, and 3% lower in the relaxation-time approximation.", "Our own correction for the longest sound waves, which phono3py's mesh samples poorly, gives 6% of the conductivity.", "The grains' walls are taken to scatter every phonon. The conductivity in grains includes 0.11 W/(m K) of tunnelling, which was calculated again with the walls' scattering added to the modes' widths. The values by axis within one grain include tunnelling.", "Tunnelling isn't calculated again for the mean values without four-phonon scattering and with one isotope of each element, but is held at 0.11 W/(m K).", "By the fitted force constants, the lowest optical mode at Γ is 37 cm⁻¹, with 100% of its kinetic energy on Br (62% on Br3 and 23% on Br1); and the lowest mode of the waves that double the cell, at q = (0, 0, 1/2), is 17 cm⁻¹, moving the atoms mostly along a, with 77% of its kinetic energy on Br (35% on Br3 and 21% on Br1) and 23% on Nb. Under 40 cm⁻¹ the fit can be off by tens of cm⁻¹, and can hide a weak instability. A mode can be low because its atoms are heavy, so these shares needn't show which atom is held most loosely.", "A separate calculation of its harmonic spectrum, by frozen waves, found no imaginary mode at its own wavevectors.", "The remaining notes are on the crystal's structure and ground state.", "At its size, the gap in r²SCAN+rVV10 is typically 20 to 40% too narrow, by our tests, and can be under half the real one."]}, "run_times": {"this_property": ["Drawing of randomly displaced supercells: 1 s on 4 vCPUs (Intel Xeon).", "r²SCAN+rVV10 single point, 146 runs: from 6 s (30 atoms, 2×2×2 k-mesh) to 23 s (50 atoms, 16 k-points) on 16 vCPUs, summing to 30 min.", "r²SCAN DFPT permittivity and Born charges with their ground state (10 atoms, 96 k-points, further k-points of its own for the field's response): 22 s on 16 vCPUs (AMD EPYC).", "phono3py and FourPhonon, phonon Boltzmann transport with three-phonon scattering and randomly sampled four-phonon processes, after a fit of force constants to given forces (10 atoms, 990 three-phonon q-points): 7.1 min on 16 vCPUs (AMD EPYC).", "Together these used 10 vCPU-hours."]}}